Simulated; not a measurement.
{"what": "Decomposition of Si(CH3)3(OH) in the gas", "formula": "SiC3H10O", "about": "The first step by which one uncharged molecule falls into two, in the gas, which competes with atomic layer deposition. Routes of several steps, chains of radicals, reactions between molecules and those on surfaces weren't searched, and any of them can be far faster. The molecule is a precursor, a co-reactant or a possible by-product of a cycle that deposits a conductor, and may never have been made. Formulas show which atoms are joined, and no multiple bonds.", "method": {"program": "The DFT code, in Gaussian basis sets, with all electrons and scalar relativity (X2C), but for the values that are marked as in plane waves.", "search": "The learned potential OrbMol-v2 searched each species' shapes, conformers and spins. It also ranked the breaking of every bond outside a ring, and the usual eliminations, in which an atom or group moves through a ring of up to six to another that then leaves. It sought the saddles of up to six with low products. DFT followed the loss of each ligand from a metal, and what the potential found likeliest of the rest. Retro-ene steps, those that break two bonds of a ring, and most within one alkyl group weren't searched.", "structures": "The lowest few forms of each low spin, and the saddles, were relaxed in PBE0-D3(BJ), which also gave the harmonic vibrations. That used x2c-TZVPPall on C and H, and the energies' basis on other atoms.", "energies": "Single points on those structures, each with a search for lower electronic states, in x2c-TZVPPall (quadruple zeta from K on) with added diffuse functions, and with no counterpoise correction. Open shells are unrestricted, and so is a singlet where that lowers it. Each species has the spin that is lowest in ωB97M-V, which is the main method, and a saddle has the molecule's. ωB97M(2) is a double hybrid, which can fail badly for a partly filled d shell.", "CCSD(T)": "On restricted Hartree–Fock orbitals, in x2c-TZVPPall, plus MP2's change on going to x2c-QZVPPall with added diffuse functions. Hf to Hg instead have cc-pwCVTZ-PP and cc-pwCVQZ-PP, with core potentials. The valence is correlated, with any shells just under it. It isn't extrapolated to a complete basis.", "plane_waves": "Four functionals that are used on metals' surfaces are shown for comparison, and enter no rate. They are PAW single points on the same structures and spins, with 10 Å or more between periodic images, and cutoffs centred on 510 or 570 eV. RPBE has no dispersion, and optB88-vdW is close kin to rev-vdW-DF2, so their agreement shows little.", "thermal_terms": "An ideal gas of rigid rotors with unscaled harmonic vibrations, in one conformer. The entropy of modes under about 100 cm⁻¹ is damped by Grimme's formula. All the methods share these terms, and the spin–orbit shift.", "charges_and_bond_orders": "Intrinsic charges come from the DFT code's own form of intrinsic atomic orbitals, and bond orders are Wiberg–Mayer indices in similar orbitals.", "rates": "A channel with a saddle has transition-state theory's rate, with no tunnelling. One without is a rough ceiling, as no path was calculated: the equilibrium constant, times the rate at which its products would rejoin at every collision of hard spheres 5 Å across. That ceiling and kT/h cap every channel. A barrier to rejoining, a change of spin or the need to line up can make the real rate lower by powers of ten. Each is then slowed to 100 Pa of N2 by Lindemann and Hinshelwood's formula, with strong collisions and harmonic states. They're forward rates alone, and an error of 10 kJ/mol changes one 8-fold at 300 °C. The shared entropies' error can be tenfold too, and isn't in the spread."}, "check_against_measurements": "A check on 9 measured activation energies (of β-hydride elimination from alkyls of B, Al and Ga, and of the decay of SiH4, Si2H6 and GeH4) missed its marks, as only 5 gave a saddle in PBE0. With ωB97M-V added for such saddles, 9 of the same cases give one, and ωB97M-V is off by a mean of 10 kJ/mol (6.3%), and most on Si2H6, whose saddle lies under its products. Its changes between like molecules are 83% off, and too few are clear for a verdict. On 36 measured main-group bond enthalpies (nearly all to H, halogens or alkyls, and none of them to Ga or In), ωB97M-V is off by a mean of 10 kJ/mol (3.1%), and passes the marks that were set beforehand. Those had too few cases like this molecule's fastest channel to check it. Against 5 measured rates of silanes' and aluminium alkyls' eliminations at high pressure, the rates were off by a mean factor of 18.1 in ωB97M-V, 19.8 in PBE0-D3(BJ) and 86.0 in r²SCAN-D4. As free-energy barriers, in ωB97M-V, 8 differences between them of over 0.2 eV (0.68 on average) were 29% off, and 100% had the right sign. So ωB97M-V missed our pass mark (tenfold, with differences under 50% off and 85% right in sign). No transition metal's rate was checked, nor the slowing at low pressure.", "searched": {"starts_of_the_molecule": 24, "channels_ranked_by_the_learned_potential": 9, "saddles_sought": 4, "saddles_that_it_found": 3}, "doubts": ["Some of these results are doubtful; see the notes after them."], "channels": [{"reaction": "Si(CH3)3(OH) → Si(CH3)2(O) + CH4", "how": "H moves from O to C through a ring of 4 atoms, and the bond between that C and Si breaks", "products_less_the_molecule": {"enthalpy_at_298_K_kJ_per_mol": {"ωB97M-V": 165.0, "PBE0-D3(BJ)": 170.5, "r²SCAN-D4": 160.6, "ωB97M(2)": 158.6, "CCSD(T)": 162.5}, "agreement": "They agree on its sign, and span 12 kJ/mol, or 7% of ωB97M-V's.", "the_same_in_plane_waves": {"rev-vdW-DF2": 140.6, "r²SCAN+rVV10": 161.3, "optB88-vdW": 139.0, "RPBE": 118.0}, "PBE0-D3(BJ)_entropy_at_298_K_and_1_bar_J_per_mol_K": 138}, "saddle": {"notes": "It's the lowest of 16 tries with the learned potential, refined in PBE0-D3(BJ). Only the potential's own saddle, which lies close by, was followed downhill to both sides.", "over_the_molecule": {"enthalpy_at_298_K_kJ_per_mol": {"ωB97M-V": 261.5, "PBE0-D3(BJ)": 251.8, "r²SCAN-D4": 243.6, "ωB97M(2)": 262.6, "CCSD(T)": 265.7}, "agreement": "They agree on its sign, and span 22 kJ/mol, or 8% of ωB97M-V's.", "the_same_in_plane_waves": {"rev-vdW-DF2": 230.9, "r²SCAN+rVV10": 242.0, "optB88-vdW": 235.6, "RPBE": 230.6}, "PBE0-D3(BJ)_entropy_at_298_K_and_1_bar_J_per_mol_K": -1}, "in_PBE0-D3(BJ)": {"imaginary_wavenumber_cm⁻¹": 1418, "breaking": [{"bond": "O–H", "length_Å": 1.418, "PBE0_order": 0.26}, {"bond": "Si–C", "length_Å": 2.15, "PBE0_order": 0.33}], "forming": [{"bond": "C–H", "length_Å": 1.333, "PBE0_order": 0.45}], "atoms_Å": "C 0.000 0.000 0.000; H 0.390 0.194 1.007; H 0.441 0.751 -0.654; H 0.333 -1.002 -0.269; Si -1.890 0.349 0.965; C -1.914 -0.895 2.342; H -1.756 -1.903 1.957; H -1.179 -0.685 3.121; H -2.906 -0.873 2.804; C -1.726 2.082 1.610; H -1.472 2.773 0.806; H -2.697 2.389 2.011; H -0.991 2.172 2.412; O -2.644 0.063 -0.384; H -1.235 -0.049 -0.499"}}, "forward_rate_at_300_°C": {"log10_per_s_in_100_Pa_of_N2": {"ωB97M-V": -11.0, "PBE0-D3(BJ)": -10.1, "r²SCAN-D4": -9.4, "ωB97M(2)": -11.1, "CCSD(T)": -11.4}, "in_ωB97M-V": {"at_high_pressure": {"log10_per_s": -11.0, "Arrhenius_energy_kJ_per_mol": 262, "log10_of_the_prefactor_per_s": 12.9}, "log10_of_the_share_of_10_Pa_of_this_reactant_that_this_step_alone_would_split_at_equilibrium": -2.1}}}, {"reaction": "Si(CH3)3(OH) → Si(CH2)(CH3)2 + H2O", "how": "H moves from C to O through a ring of 4 atoms, and the bond between that O and Si breaks", "products_less_the_molecule": {"enthalpy_at_298_K_kJ_per_mol": {"ωB97M-V": 315.9, "PBE0-D3(BJ)": 312.6, "r²SCAN-D4": 316.6, "ωB97M(2)": 315.4, "CCSD(T)": 311.6}, "agreement": "They agree on its sign, and span 5 kJ/mol, or 2% of ωB97M-V's.", "the_same_in_plane_waves": {"rev-vdW-DF2": 296.3, "r²SCAN+rVV10": 320.7, "optB88-vdW": 301.0, "RPBE": 272.0}, "PBE0-D3(BJ)_entropy_at_298_K_and_1_bar_J_per_mol_K": 144}, "saddle": {"notes": "It's the lowest of 16 tries with the learned potential, refined in PBE0-D3(BJ). Only the potential's own saddle, which lies close by, was followed downhill to both sides. In ωB97M-V's enthalpy it lies below the separate products.", "over_the_molecule": {"enthalpy_at_298_K_kJ_per_mol": {"ωB97M-V": 298.0, "PBE0-D3(BJ)": 292.5, "r²SCAN-D4": 294.7, "ωB97M(2)": 302.7, "CCSD(T)": 305.2}, "agreement": "They agree on its sign, and span 13 kJ/mol, or 4% of ωB97M-V's.", "the_same_in_plane_waves": {"rev-vdW-DF2": 278.2, "r²SCAN+rVV10": 295.8, "optB88-vdW": 285.3, "RPBE": 278.0}, "PBE0-D3(BJ)_entropy_at_298_K_and_1_bar_J_per_mol_K": -3}, "in_PBE0-D3(BJ)": {"imaginary_wavenumber_cm⁻¹": 321, "breaking": [{"bond": "C–H", "length_Å": 1.893, "PBE0_order": 0.2}, {"bond": "Si–O", "length_Å": 1.994, "PBE0_order": 0.33}], "forming": [{"bond": "O–H", "length_Å": 1.045, "PBE0_order": 0.59}], "atoms_Å": "C 0.000 0.000 0.000; H 0.851 0.346 0.590; H 0.000 0.540 -0.949; H 0.145 -1.062 -0.206; Si -1.580 0.262 0.944; C -2.244 -0.961 1.997; H -1.716 -1.895 2.160; H -2.900 -0.679 2.815; H -3.120 -0.867 0.321; C -2.024 2.063 1.145; H -2.014 2.604 0.196; H -3.009 2.174 1.604; H -1.300 2.545 1.806; O -2.874 -0.248 -0.484; H -3.603 0.359 -0.657"}}, "forward_rate_at_300_°C": {"log10_per_s_in_100_Pa_of_N2": {"ωB97M-V": -14.3, "PBE0-D3(BJ)": -13.8, "r²SCAN-D4": -14.0, "ωB97M(2)": -14.7, "CCSD(T)": -14.9}, "in_ωB97M-V": {"at_high_pressure": {"log10_per_s": -14.3, "Arrhenius_energy_kJ_per_mol": 302, "log10_of_the_prefactor_per_s": 13.3}, "log10_of_the_share_of_10_Pa_of_this_reactant_that_this_step_alone_would_split_at_equilibrium": -8.6}}}, {"reaction": "Si(CH3)3(OH) → Si(CH3)2(OH) + CH3", "how": "a covalent bond breaks", "products_less_the_molecule": {"enthalpy_at_298_K_kJ_per_mol": {"ωB97M-V": 398.7, "PBE0-D3(BJ)": 376.0, "r²SCAN-D4": 360.0, "ωB97M(2)": 396.6, "CCSD(T)": 388.7}, "agreement": "They agree on its sign, and span 39 kJ/mol, or 10% of ωB97M-V's.", "the_same_in_plane_waves": {"rev-vdW-DF2": 370.2, "r²SCAN+rVV10": 361.2, "optB88-vdW": 366.7, "RPBE": 339.5}, "PBE0-D3(BJ)_entropy_at_298_K_and_1_bar_J_per_mol_K": 167}, "ceiling_on_the_forward_rate_at_300_°C": {"log10_per_s_in_100_Pa_of_N2": {"ωB97M-V": -17.6, "PBE0-D3(BJ)": -15.5, "r²SCAN-D4": -14.0, "ωB97M(2)": -17.4, "CCSD(T)": -16.7}, "in_ωB97M-V": {"at_high_pressure": {"log10_per_s": -17.6, "Arrhenius_energy_kJ_per_mol": 397, "log10_of_the_prefactor_per_s": 18.6}, "log10_of_the_share_of_10_Pa_of_this_reactant_that_this_step_alone_would_split_at_equilibrium": -11.8}}}, {"reaction": "Si(CH3)3(OH) → Si(CH2)(CH3)2(OH) + H", "how": "a covalent bond breaks", "products_less_the_molecule": {"enthalpy_at_298_K_kJ_per_mol": {"ωB97M-V": 424.1, "PBE0-D3(BJ)": 410.8, "r²SCAN-D4": 404.6, "ωB97M(2)": 426.1, "CCSD(T)": 421.8}, "agreement": "They agree on its sign, and span 22 kJ/mol, or 5% of ωB97M-V's.", "the_same_in_plane_waves": {"rev-vdW-DF2": 421.6, "r²SCAN+rVV10": 404.3, "optB88-vdW": 416.4, "RPBE": 398.3}, "PBE0-D3(BJ)_entropy_at_298_K_and_1_bar_J_per_mol_K": 127}, "ceiling_on_the_forward_rate_at_300_°C": {"log10_per_s_in_100_Pa_of_N2": {"ωB97M-V": -21.4, "PBE0-D3(BJ)": -20.2, "r²SCAN-D4": -19.6, "ωB97M(2)": -21.5, "CCSD(T)": -21.2}, "in_ωB97M-V": {"at_high_pressure": {"log10_per_s": -21.4, "Arrhenius_energy_kJ_per_mol": 426, "log10_of_the_prefactor_per_s": 17.5}, "log10_of_the_share_of_10_Pa_of_this_reactant_that_this_step_alone_would_split_at_equilibrium": -14.0}}}, {"reaction": "Si(CH3)3(OH) → C2H6 + Si(CH3)(OH)", "how": "an elimination", "products_less_the_molecule": {"enthalpy_at_298_K_kJ_per_mol": {"ωB97M-V": 228.0, "PBE0-D3(BJ)": 238.7, "r²SCAN-D4": 247.8, "ωB97M(2)": 229.0, "CCSD(T)": 229.6}, "agreement": "They agree on its sign, and span 20 kJ/mol, or 9% of ωB97M-V's.", "the_same_in_plane_waves": {"rev-vdW-DF2": 212.6, "r²SCAN+rVV10": 249.5, "optB88-vdW": 214.5, "RPBE": 194.0}, "PBE0-D3(BJ)_entropy_at_298_K_and_1_bar_J_per_mol_K": 148}, "saddle": "In 48 tries the learned potential found no saddle that joins these, which doesn't show that there is none. It has no rate."}], "these_channels_together": {"conditions": "10 Pa of the vapour in 100 Pa of N2. In ωB97M-V at 300 °C the fastest is Si(CH3)3(OH) → Si(CH3)2(O) + CH4, which has the rate of its saddle. It's for single molecules, with no oligomer counted.", "fastest_of_them_at_300_°C": "the same in every method", "log10_of_the_forward_rate_per_s": {"100 °C": {"ωB97M-V": -23.8, "PBE0-D3(BJ)": -22.4, "r²SCAN-D4": -21.3, "ωB97M(2)": -24.0, "CCSD(T)": -24.4}, "200 °C": {"ωB97M-V": -16.0, "PBE0-D3(BJ)": -15.0, "r²SCAN-D4": -14.1, "ωB97M(2)": -16.2, "CCSD(T)": -16.5}, "300 °C": {"ωB97M-V": -11.0, "PBE0-D3(BJ)": -10.1, "r²SCAN-D4": -9.4, "ωB97M(2)": -11.1, "CCSD(T)": -11.4}, "400 °C": {"ωB97M-V": -7.4, "PBE0-D3(BJ)": -6.7, "r²SCAN-D4": -6.0, "ωB97M(2)": -7.5, "CCSD(T)": -7.8}}, "spread_across_methods_in_powers_of_ten": {"100 °C": 3.1, "200 °C": 2.4, "300 °C": 2.0, "400 °C": 1.7}, "°C_at_which_the_forward_rate_reaches_0.01_per_s": {"ωB97M-V": 645, "PBE0-D3(BJ)": 610, "r²SCAN-D4": 580, "ωB97M(2)": 650, "CCSD(T)": 655}, "°C_at_which_Si(CH3)3(OH) → Si(CH3)2(O) + CH4_alone_would_split_1%_of_10_Pa_of_its_reactant_at_equilibrium": {"ωB97M-V": 305, "PBE0-D3(BJ)": 325, "r²SCAN-D4": 290, "ωB97M(2)": 280, "CCSD(T)": 295}}, "species": [{"species": "Si(CH3)3(OH)", "spin_in_ωB97M-V": "singlet", "in_PBE0-D3(BJ)": {"bond_lengths_Å": {"C–H": [1.09], "Si–C": [1.86, 1.87], "Si–O": [1.66], "O–H": [0.96]}, "dipole_moment_D": 1.3, "highest_filled_level_eV": -7.99, "orbital_gap_eV": 7.66, "zero_point_energy_kJ_per_mol": 326.9, "entropy_at_298_K_J_per_mol_K": 370, "atoms_Å": "C 0.000 0.000 0.000; H 0.729 0.196 0.791; H 0.229 0.672 -0.831; H 0.147 -1.025 -0.347; Si -1.745 0.252 0.621; C -2.141 -0.935 1.998; H -2.036 -1.969 1.662; H -1.471 -0.785 2.848; H -3.166 -0.797 2.347; C -1.955 2.023 1.182; H -1.756 2.726 0.368; H -2.972 2.202 1.538; H -1.266 2.260 1.996; O -2.840 -0.107 -0.575; H -2.799 0.405 -1.381"}}, {"species": "CH3", "spin_in_ωB97M-V": "doublet", "in_PBE0-D3(BJ)": {"bond_lengths_Å": {"C–H": [1.08]}, "atoms_Å": "C 0.000 0.000 0.000; H 0.208 0.568 0.894; H -0.318 -1.029 0.076; H 0.110 0.460 -0.970"}}, {"species": "Si(CH3)2(OH)", "spin_in_ωB97M-V": "doublet", "in_PBE0-D3(BJ)": {"bond_lengths_Å": {"C–H": [1.09], "Si–C": [1.87, 1.88], "Si–O": [1.66], "O–H": [0.96]}, "atoms_Å": "C 0.000 0.000 0.000; H 0.786 0.565 0.504; H -0.875 0.643 -0.100; H 0.350 -0.262 -1.003; Si -0.411 -1.552 0.952; C 1.092 -2.663 1.132; H 0.854 -3.584 1.666; H 1.880 -2.149 1.686; H 1.480 -2.928 0.143; O -1.601 -2.300 0.066; H -1.941 -3.129 0.403"}}, {"species": "Si(CH2)(CH3)2(OH)", "spin_in_ωB97M-V": "doublet", "in_PBE0-D3(BJ)": {"bond_lengths_Å": {"C–H": [1.09], "Si–C": [1.85, 1.86, 1.87], "Si–O": [1.66], "O–H": [0.96]}, "atoms_Å": "C 0.000 0.000 0.000; H 0.694 0.498 0.671; H 0.092 0.305 -1.038; Si -1.192 -1.287 0.580; C -0.320 -2.851 1.090; H 0.198 -3.306 0.243; H -1.038 -3.575 1.482; H 0.416 -2.648 1.870; C -2.427 -1.621 -0.781; H -2.975 -0.717 -1.054; H -1.924 -1.988 -1.679; H -3.152 -2.375 -0.468; O -1.950 -0.769 1.964; H -2.363 0.092 1.934"}}, {"species": "H", "spin_in_ωB97M-V": "doublet"}, {"species": "Si(CH3)2(O)", "spin_in_ωB97M-V": "singlet", "in_PBE0-D3(BJ)": {"bond_lengths_Å": {"C–H": [1.09], "Si–C": [1.85], "Si–O": [1.52]}, "atoms_Å": "C 0.000 0.000 0.000; H 0.089 -0.230 1.061; H -0.575 0.922 -0.121; H -0.564 -0.796 -0.494; Si 1.677 0.177 -0.773; C 1.578 0.585 -2.580; H 2.576 0.673 -3.008; H 1.023 -0.189 -3.116; H 1.040 1.526 -2.728; O 2.981 0.008 -0.013"}}, {"species": "CH4", "spin_in_ωB97M-V": "singlet", "in_PBE0-D3(BJ)": {"bond_lengths_Å": {"C–H": [1.09]}, "atoms_Å": "C 0.000 0.000 0.000; H 0.445 -0.873 -0.475; H -1.022 0.125 -0.354; H -0.004 -0.137 1.080; H 0.582 0.885 -0.251"}}, {"species": "Si(CH2)(CH3)2", "spin_in_ωB97M-V": "singlet", "in_PBE0-D3(BJ)": {"bond_lengths_Å": {"C–H": [1.08, 1.09], "Si–C": [1.7, 1.86]}, "atoms_Å": "C 0.000 0.000 0.000; H 0.806 0.172 -0.703; H -0.935 -0.333 -0.435; Si 0.188 0.237 1.671; C -1.183 -0.053 2.896; H -0.898 -0.814 3.627; H -1.413 0.861 3.448; H -2.087 -0.386 2.385; C 1.784 0.809 2.439; H 2.545 0.961 1.673; H 1.643 1.749 2.978; H 2.157 0.075 3.157"}}, {"species": "H2O", "spin_in_ωB97M-V": "singlet", "in_PBE0-D3(BJ)": {"bond_lengths_Å": {"O–H": [0.96]}, "atoms_Å": "O 0.000 0.000 0.000; H 0.387 0.225 -0.847; H -0.106 -0.952 -0.023"}}, {"species": "C2H6", "spin_in_ωB97M-V": "singlet", "in_PBE0-D3(BJ)": {"bond_lengths_Å": {"C–H": [1.09], "C–C": [1.52]}, "atoms_Å": "C 0.000 0.000 0.000; H -0.835 0.075 -0.699; H 0.750 -0.650 -0.455; H 0.440 0.995 0.092; C -0.451 -0.534 1.348; H -0.893 -1.528 1.256; H -1.201 0.117 1.803; H 0.384 -0.609 2.047"}}, {"species": "Si(CH3)(OH)", "spin_in_ωB97M-V": "singlet", "in_PBE0-D3(BJ)": {"bond_lengths_Å": {"C–H": [1.09, 1.1], "Si–C": [1.89], "Si–O": [1.66], "O–H": [0.96]}, "atoms_Å": "C 0.000 0.000 0.000; H -0.845 0.223 -0.662; H 0.001 0.719 0.821; H -0.168 -1.004 0.405; Si 1.604 0.035 -0.994; O 1.213 -1.187 -2.053; H 1.893 -1.378 -2.700"}}], "relaxed_again_in_plane_waves": {"method": "From the same search, relaxed in rev-vdW-DF2 with the spin held, and with vibrations by finite differences. Its entropy is harmonic, at 1 bar, with softer modes raised to 50 cm⁻¹.", "species": [{"species": "Si(CH3)3(OH)", "in_rev-vdW-DF2": {"spin": "singlet", "entropy_at_298_K_J_per_mol_K": 374, "wavenumbers_cm⁻¹_(imaginary_as_negative)": "127 143 161 170 190 210 227 268 272 592 658 666 677 723 740 765 800 837 863 902 1241 1242 1249 1401 1405 1406 1414 1416 1424 2936 2938 2945 3006 3008 3016 3017 3020 3024 3757"}}]}, "notes_on_the_results": {"doubts": ["The total lacks Si(CH3)3(OH) → C2H6 + Si(CH3)(OH), which has no rate but may be faster."]}, "run_times": ["search over shapes, conformers and spins, with the learned potential OrbMol-v2, 10 runs (3 to 15 atoms): 13 to 35 s each on 4 vCPUs (AMD EPYC, Intel Xeon).", "rev-vdW-DF2 relaxations and vibrations in plane waves, in the DFT code (15 atoms): 901 s on 8 vCPUs (AMD EPYC).", "single points in four functionals in plane waves, in the DFT code, 14 runs (1 to 15 atoms): 37 to 154 s each on 8 vCPUs (AMD EPYC).", "PBE0-D3(BJ) relaxations and vibrations, in the DFT code, 11 runs (1 to 15 atoms): 3 to 94 s each on 4 vCPUs (AMD EPYC).", "single points in four functionals, with PBE0's charges and bond orders, in the DFT code, 13 runs (1 to 15 atoms): 4 to 105 s each on 4 vCPUs (AMD EPYC).", "survey of the ways to fall apart, with the learned potential OrbMol-v2 (15 atoms): 46 s on 4 vCPUs (AMD EPYC).", "CCSD(T) in a triple-zeta basis, and MP2 in a quadruple-zeta one, in the DFT code, 4 runs (14 to 15 atoms): 29 to 151 s each on 16 vCPUs (AMD EPYC).", "CCSD(T) in a triple-zeta basis, and MP2 in a quadruple-zeta one, in the DFT code, 5 runs (1 to 8 atoms): 2 to 8 s each on 4 vCPUs (AMD EPYC).", "CCSD(T) in a triple-zeta basis, and MP2 in a quadruple-zeta one, in the DFT code, 4 runs (7 to 12 atoms): 13 to 98 s each on 8 vCPUs (AMD EPYC).", "search for a saddle point, with the learned potential OrbMol-v2, 4 runs (15 atoms): 157 to 418 s each on 4 vCPUs (AMD EPYC).", "PBE0-D3(BJ) saddle search and vibrations, in the DFT code, 2 runs (15 atoms): 91 to 100 s each on 4 vCPUs (AMD EPYC)."]}